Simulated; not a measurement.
{"formula": "La5Rh2Ga", "space_group": "I4/mcm", "property": "orbital make-up of the electronic states", "method": {"name": "r²SCAN, with Löwdin's projections of the states", "program": "our DFT code", "known_error": "In our tests on 61 crystals, our DFT code and VASP agreed within 0.05 eV on a centre and 1 point on a share nine times in ten, but another choice of orbitals often changes a share by 10 to 60% of itself, and typically moves a centre by 0.1 eV, or by 0.3 for an early metal's d and 0.7 for a metal's p."}, "notes": ["Our DFT code projects the states on free atoms' orbitals, made orthogonal by Löwdin's method, and our own script averages over energy, so counts and shares are approximate.", "A shell's centre is the mean energy of the middle 80% of its filled states, over all its element's atoms, and its marks are the means around their 10% and 90% points. Its count includes its share of the bonds, so a formally empty shell has one too.", "Energies are from the Fermi level, and states are counted down to −12 eV, or −17 for La 5d, Ga 4s and Ga 4p. A shell may have gaps between its marks, so its centre is a mean and needn't be a level. Weight in a distant band can pull a mark far out, and the centre too.", "Densities of states are of both spins, and are converged to about 5%, except beside narrow peaks and in dips. Those at the Fermi level are averaged over about 0.1 eV, so beside a steep edge they take in its tail.", "The rest of the states lies in shells that aren't named, such as most elements' outer s, or in no orbital, as between the atoms. Most metals' empty p shells aren't projected on, so their neighbours' counts and shares take in part of that weight.", "The d shell of La is wide enough to take in part of the neighbours' states, so its weight in the filled states and at the Fermi level can be too high.", "The f shell of La is empty in the free atom, so its count is mixed in from other states, and its weight in the filled states and at the Fermi level depends much on the projection."], "caution": "The crystal's structure or ground state is in some doubt; see the notes after the results.", "values": {"filled_shells": {"La 5d": {"electrons_per_atom": 2.1, "centre_eV": -1.76, "lower_mark_eV": -3.7, "upper_mark_eV": -0.2}, "La 4f": {"electrons_per_atom": 0.2, "centre_eV": -1.51, "lower_mark_eV": -3.0, "upper_mark_eV": -0.2}, "Rh 4d": {"electrons_per_atom": 8.3, "centre_eV": -2.57, "lower_mark_eV": -3.2, "upper_mark_eV": -1.8}, "Ga 4s": {"electrons_per_atom": 1.2, "centre_eV": -5.81, "lower_mark_eV": -6.0, "upper_mark_eV": -4.8}, "Ga 4p": {"electrons_per_atom": 2.2, "centre_eV": -1.13, "lower_mark_eV": -2.4, "upper_mark_eV": -0.3}}, "states_at_the_fermi_level_per_eV_per_atom": 0.94, "mean_states_per_eV_per_atom_in_ranges_from_the_fermi_level": {"−1.5 to 0 eV": 0.77, "−0.3 to 0 eV": 1.02, "0 to 0.3 eV": 0.85, "0 to 1.5 eV": 1.32}, "shares_at_the_fermi_level_percent": {"La 5d": 64, "Ga 4p": 9, "La 4f": 7, "Rh 4d": 7, "the rest": 12}, "states_at_the_fermi_level_per_eV_per_atom_of_its_element": {"La 5d": 0.95, "La 4f": 0.11, "Rh 4d": 0.27, "Ga 4s": 0.028, "Ga 4p": 0.69}}, "structure": {"cell": {"a": 8.029, "c": 13.814}, "sites": [["La", "4c", 0, 0, 0], ["La", "16l", 0.1644, 0.6644, 0.1382], ["Rh", "8h", 0.3648, 0.8648, 0], ["Ga", "4a", 0, 0, 0.25]], "relaxed_in": "r²SCAN", "starting_structure": "a calculated one from the Alexandria database"}, "ground_state": {"method": "r²SCAN", "program": "our DFT code", "energy_above_hull_meV_per_atom": 21, "magnetic_order": "ferromagnetic"}, "notes_on_the_results": {"notes": ["Within 1.5 eV of the Fermi level the density of states, per eV and atom and averaged over about 0.1 eV, is highest (1.78) at +0.90 eV. Within 1.5 eV of the Fermi level it is lowest (0.39) at −0.60 eV.", "The remaining notes are on the crystal's structure and ground state.", "DFT often gives a metal weak moments that the real one lacks, so this one's may not be real."]}, "run_times": {"this_property": ["Our DFT code, r²SCAN single point with density of states (16 atoms, 5×5×5 k-mesh, 10×10×10 k-mesh for the density of states, spin-polarised): 2.4 min on 16 vCPUs (Intel Xeon)."]}}